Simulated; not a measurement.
{"material": "I4₁/amd Sn(100) on P-42₁c Pd₄Se(100)", "family": "joints between two conductors", "design": {"substrate": "Pd4Se", "film": "Sn", "fit": 1}, "method": "One abrupt interface between two stoichiometric slabs in vacuum, at 0 K, with the film strained to the substrate. Indices are on the axes of each space group's standard setting. Each crystal was relaxed beforehand in r²SCAN+rVV10 in VASP. The learned potential PET-MAD ranked its faces and endings, and with D3 chose the arrangement, and but for magnetic metals and some other magnets set the film's thinning and inner displacements and each slab's far face, which DFT holds as they are. r²SCAN+rVV10 in our DFT code (PAW, 480 eV, dipole correction) relaxed up to 6 Å on each side of the interface, and the same atoms of each slab alone, for up to three pairs of endings. The values are those of the pair with the highest work of separation less the cost of its two cuts, which is the potential's less what the bare slabs gain in DFT. That pair's bare substrate is then looked up in a table, made once beforehand, of the slabs that this library's calculations relaxed for the same cut of that face. The lowest in the same cell and on the same k-mesh is taken, unless one on another mesh, or in a smaller cell that tiles this one, is clearly lower. Any with more paired anions is passed over. The table's slab is run as it stands, in this cell and on this k-mesh, and here it's 0.24 J/m² lower than the search's own. So the work of separation, the substrate's bare levels and the contact potential are that slab's. The bare film is the search's own, and may not be its lowest.", "check_against_measurements": {"summary": "The works were compared with published values for 30 pairs. The 6 pairs of solid elements, whose values rest on estimated surface energies, were 0.27 J/m² off (root mean square), but the 24 of a metal on a carbide, nitride or boride, mostly measured as liquid drops and then raised by 28% (the median by which the solid metals' calculated surface energies exceed their liquids' measured surface tensions), were 1.3 J/m² too high on average, and their differences hardly beat predicting none (1.15 against 1.26 J/m²). The work functions of 41 faces, nearly all of elements, were 0.31 eV off, and 0.11 eV too low on average. Works between other compounds, and the distance, are unchecked. About a fifth of the library was added after this comparison: most of its magnets, ordered alloys and semimetals, every crystal of over 24 atoms, and those with Pr, Nd or a noble gas.", "properties": {"work of separation": {"bar": "missed, with an error in a change of 1.18 J/m², against a bar of 0.45 and 1.44 for predicting no change", "least_change_taken_as_resolved": "1.45 J/m²"}, "contact potential": {"bar": "missed, with an error in a change of 0.41 eV, against a bar of 0.30 and 0.82 for predicting no change", "least_change_taken_as_resolved": "0.45 eV"}}}, "warnings": ["Nothing tests how far the two crystals would react in time, or whether this interface could be grown. Other faces, endings or oxygen contents can give very different values."], "caution": "Some of these results are doubtful; see the notes after them.", "substrate": {"formula": "Pd4Se", "space_group": "P-42_1c", "lattice_lengths_A": [5.255, 5.255, 5.677], "face": "(100)", "cells_in_the_ending": 1, "outer_planes_before_relaxing": "Pd, Pd₂ at 0.6 Å, Pd at 1.3 Å, Se at 2.0 Å", "on_the_relaxed_bare_face": "each element's outermost atom lies at a depth of 0.0 Å for Pd and 0.5 Å for Se", "bare_work_function_eV": 5.04}, "film": {"formula": "Sn", "space_group": "I4_1/amd", "lattice_lengths_A": [5.836, 5.836, 3.185], "face": "(100)", "cells_in_the_ending": 1, "outer_planes_before_relaxing": "Sn₂, Sn₂ at 2.9 Å", "note": "The lattice lengths are the unstrained crystal's, and the bare levels the strained film's.", "bare_work_function_eV": 4.11}, "fit": "5 cells of Sn(100) on 3 of Pd₄Se(100), with [010] along [001], in 89.5 Å² and 115 atoms; the film is strained by −1.0% and −2.7% in the plane and +1.5% along its normal", "values": {"work_of_separation_J_per_m2": 2.74, "shortest_distance_across_A": 2.56, "contact_potential_eV": -0.93}, "standard_errors": {}, "definitions": {"work_of_separation_J_per_m2": "The energy to part the interface into two relaxed slabs, with the film still strained.", "shortest_distance_across_A": "The shortest distance between an atom of the substrate and one of the film.", "contact_potential_eV": "The film's work function less the substrate's, on the bare faces that join."}, "search": ["the learned potential PET-MAD, with D3's dispersion, relaxed 32 placings of 2 pairs of endings, and has a work of separation of 2.97 J/m² for this one, against its own bare slabs", "Pd₄Se ends, before relaxing and in one cell of its face, in Pd, Pd₂ at 0.6 Å, Pd at 1.3 Å, Se at 2.0 Å", "Sn ends, before relaxing and in one cell of its face, in Sn₂, Sn₂ at 2.9 Å"], "other_endings": ["with Pd₄Se ending in Se, Pd at 0.7 Å, Pd₂ at 1.3 Å, Pd at 2.0 Å, the search's own cells rank 1.13 J/m² behind in the same DFT, and that pair was taken no further"], "bonding": "shortest distance across 2.56 Å (Sn–Pd, the film's atom first); contacts within 1.17 times their covalent radii and 0.7 Å of both atoms' shortest: Sn–Pd 33.5 per nm² at 2.56–3.12 Å", "structure": {"cell_A": [[0.0, 5.677, 0.0], [-15.765, 0.0, 0.0], [0.0, 0.0, 38.4]], "symbols": "Se Pd Pd Pd Pd Se Pd Pd Pd Pd Se Pd Pd Pd Pd Se Pd Pd Pd Pd Se Pd Pd Pd Pd Se Pd Pd Pd Pd Se Pd Pd Pd Pd Se Pd Pd Pd Pd Se Pd Pd Pd Pd Se Pd Pd Pd Pd Se Pd Pd Pd Pd Se Pd Pd Pd Pd Se Pd Pd Pd Pd Se Pd Pd Pd Pd Se Pd Pd Pd Pd Sn Sn Sn Sn Sn Sn Sn Sn Sn Sn Sn Sn Sn Sn Sn Sn Sn Sn Sn Sn Sn Sn Sn Sn Sn Sn Sn Sn Sn Sn Sn Sn Sn Sn Sn Sn Sn Sn Sn Sn", "substrate_atoms": 75, "positions_from_the_learned_potential_A": [[-7.85, 2.85, 7.66], [-6.61, 4.78, 8.51], [-5.97, 1.97, 8.93], [-8.55, 0.99, 9.11], [-9.17, 3.78, 9.48], [-10.47, 0.04, 10.28], [-6.72, 3.75, 11.03], [-7.17, 0.88, 11.56], [-9.82, 1.99, 11.71], [-9.3, 4.79, 12.23], [-7.88, 2.84, 12.94], [-6.47, 4.8, 13.62], [-5.93, 1.96, 14.16], [-8.56, 0.88, 14.35], [-9.09, 3.72, 14.89], [-10.52, 5.67, 15.55], [-6.64, 3.73, 16.24], [-7.2, 0.86, 16.76], [-9.92, 1.96, 17.02], [-9.28, 4.87, 17.51], [-7.94, 2.85, 18.08], [-6.67, 4.76, 19.04], [-5.94, 1.74, 19.22], [-8.66, 1.06, 19.7], [-9.32, 3.98, 20.15], [-2.59, 2.85, 7.66], [-1.35, 4.78, 8.51], [-0.71, 1.97, 8.93], [-3.3, 0.99, 9.11], [-3.91, 3.78, 9.48], [-5.21, 0.04, 10.28], [-1.47, 3.75, 11.03], [-1.92, 0.88, 11.56], [-4.57, 1.99, 11.71], [-4.05, 4.79, 12.23], [-2.63, 2.84, 12.94], [-1.22, 4.8, 13.62], [-0.67, 1.96, 14.16], [-3.3, 0.88, 14.35], [-3.83, 3.75, 14.87], [-5.24, 0.0, 15.56], [-1.44, 3.69, 16.29], [-1.96, 0.76, 16.86], [-4.51, 1.95, 16.91], [-4.15, 4.75, 17.56], [-2.61, 2.8, 18.23], [-1.23, 4.64, 19.11], [-0.64, 1.59, 19.3], [-3.4, 0.85, 19.64], [-4.24, 3.79, 20.17], [-13.1, 2.85, 7.66], [-11.86, 4.78, 8.51], [-11.22, 1.97, 8.93], [-13.81, 0.99, 9.11], [-14.42, 3.78, 9.48], [-15.72, 0.04, 10.28], [-11.98, 3.75, 11.03], [-12.43, 0.88, 11.56], [-15.08, 1.99, 11.71], [-14.56, 4.79, 12.23], [-13.14, 2.84, 12.94], [-11.73, 4.8, 13.62], [-11.18, 1.96, 14.16], [-13.81, 0.88, 14.35], [-14.37, 3.75, 14.87], [-0.03, 5.66, 15.56], [-11.95, 3.7, 16.19], [-12.49, 0.81, 16.78], [-15.1, 1.96, 16.91], [-14.63, 4.81, 17.56], [-13.14, 2.79, 18.12], [-11.73, 4.72, 18.78], [-11.26, 1.8, 19.51], [-13.82, 0.74, 19.78], [-14.54, 3.64, 20.09], [-10.17, 2.43, 30.74], [-8.27, 5.27, 30.74], [-8.63, 5.27, 27.77], [-9.81, 2.43, 27.77], [-10.23, 2.47, 24.84], [-8.23, 5.24, 24.88], [-8.38, 5.51, 22.04], [-10.04, 2.26, 21.93], [-13.33, 2.43, 30.74], [-11.42, 5.27, 30.74], [-11.79, 5.27, 27.77], [-12.97, 2.43, 27.77], [-13.38, 2.39, 24.79], [-11.44, 5.29, 24.64], [-11.63, 5.2, 21.3], [-13.0, 2.39, 21.83], [-0.71, 2.43, 30.74], [-14.57, 5.27, 30.74], [-14.94, 5.27, 27.77], [-0.35, 2.43, 27.77], [-0.75, 2.43, 24.8], [-14.55, 5.22, 24.81], [-15.04, 5.45, 21.91], [-0.51, 2.47, 21.77], [-3.87, 2.43, 30.74], [-1.96, 5.27, 30.74], [-2.33, 5.27, 27.77], [-3.51, 2.43, 27.77], [-4.0, 2.47, 24.87], [-2.01, 5.26, 24.72], [-2.24, 5.08, 21.58], [-3.46, 2.21, 22.07], [-7.02, 2.43, 30.74], [-5.11, 5.27, 30.74], [-5.48, 5.27, 27.77], [-6.66, 2.43, 27.77], [-7.06, 2.44, 24.64], [-5.14, 5.3, 24.73], [-5.5, 0.09, 21.35], [-6.85, 2.94, 21.36]], "relaxed_positions_A": [[-7.85, 2.85, 7.66], [-6.61, 4.78, 8.51], [-5.97, 1.97, 8.93], [-8.55, 0.99, 9.11], [-9.17, 3.78, 9.48], [-10.47, 0.04, 10.28], [-6.72, 3.75, 11.03], [-7.17, 0.88, 11.56], [-9.82, 1.99, 11.71], [-9.3, 4.79, 12.23], [-7.88, 2.84, 12.94], [-6.47, 4.8, 13.62], [-5.93, 1.96, 14.16], [-8.56, 0.88, 14.35], [-9.11, 3.72, 14.89], [-10.52, 5.67, 15.55], [-6.66, 3.74, 16.23], [-7.22, 0.88, 16.77], [-9.92, 1.96, 17.03], [-9.29, 4.87, 17.51], [-7.94, 2.87, 18.09], [-6.63, 4.76, 19.04], [-5.92, 1.77, 19.23], [-8.63, 1.05, 19.69], [-9.33, 3.97, 20.14], [-2.59, 2.85, 7.66], [-1.35, 4.78, 8.51], [-0.71, 1.97, 8.93], [-3.3, 0.99, 9.11], [-3.91, 3.78, 9.48], [-5.21, 0.04, 10.28], [-1.47, 3.75, 11.03], [-1.92, 0.88, 11.56], [-4.57, 1.99, 11.71], [-4.05, 4.79, 12.23], [-2.63, 2.84, 12.94], [-1.22, 4.8, 13.62], [-0.67, 1.96, 14.16], [-3.3, 0.88, 14.35], [-3.84, 3.75, 14.87], [-5.25, 0.0, 15.56], [-1.45, 3.7, 16.28], [-1.97, 0.8, 16.84], [-4.55, 1.98, 16.9], [-4.14, 4.8, 17.57], [-2.65, 2.81, 18.23], [-1.25, 4.65, 19.07], [-0.64, 1.61, 19.27], [-3.39, 0.86, 19.69], [-4.2, 3.79, 20.16], [-13.1, 2.85, 7.66], [-11.86, 4.78, 8.51], [-11.22, 1.97, 8.93], [-13.81, 0.99, 9.11], [-14.42, 3.78, 9.48], [-15.72, 0.04, 10.28], [-11.98, 3.75, 11.03], [-12.43, 0.88, 11.56], [-15.08, 1.99, 11.71], [-14.56, 4.79, 12.23], [-13.14, 2.84, 12.94], [-11.73, 4.8, 13.62], [-11.18, 1.96, 14.16], [-13.81, 0.88, 14.35], [-14.37, 3.75, 14.86], [-0.03, 5.66, 15.56], [-11.95, 3.7, 16.18], [-12.49, 0.83, 16.78], [-15.11, 1.96, 16.89], [-14.64, 4.81, 17.56], [-13.18, 2.79, 18.11], [-11.74, 4.72, 18.76], [-11.26, 1.81, 19.53], [-13.82, 0.76, 19.76], [-14.55, 3.63, 20.1], [-10.18, 2.43, 30.73], [-8.27, 5.27, 30.73], [-8.64, 5.27, 27.76], [-9.82, 2.43, 27.76], [-10.21, 2.48, 24.81], [-8.26, 5.28, 24.88], [-8.37, 5.47, 22.03], [-10.0, 2.24, 21.91], [-13.33, 2.43, 30.73], [-11.42, 5.27, 30.73], [-11.79, 5.27, 27.76], [-12.97, 2.43, 27.76], [-13.37, 2.36, 24.76], [-11.44, 5.3, 24.51], [-11.63, 5.19, 21.29], [-12.98, 2.39, 21.82], [-0.72, 2.43, 30.73], [-14.58, 5.27, 30.73], [-14.94, 5.27, 27.76], [-0.36, 2.43, 27.76], [-0.72, 2.43, 24.77], [-14.57, 5.19, 24.79], [-14.98, 5.46, 21.91], [-0.51, 2.45, 21.76], [-3.87, 2.43, 30.73], [-1.96, 5.27, 30.73], [-2.33, 5.27, 27.76], [-3.51, 2.43, 27.76], [-3.97, 2.5, 24.88], [-2.02, 5.27, 24.68], [-2.18, 5.07, 21.57], [-3.43, 2.23, 22.08], [-7.02, 2.43, 30.73], [-5.12, 5.27, 30.73], [-5.49, 5.27, 27.76], [-6.66, 2.43, 27.76], [-7.05, 2.46, 24.57], [-5.14, 5.33, 24.6], [-5.47, 0.07, 21.36], [-6.81, 2.93, 21.4]], "largest_force_eV_per_A": 0.017}, "notes_on_the_results": {"warnings": ["Alone, the slab of Pd₄Se has rearranged, moving an atom of Pd by 3.1 Å. Its bare levels are that slab's, and the work is measured against it.", "In the joined cell, through much of the slab of Sn, some distances between neighbours have changed by about 0.3 Å beyond any strain, so it may no longer have the structure that is named.", "The method joins the film to the table's slab again only where under 0.5 J/m² of work is left, so this joined cell is the search's own, and may not be the lowest. A lower one would have a higher work, and could have another line-up and dipole.", "The comparison with measurements had each search's own bare slabs and joined cell, so it doesn't test a work that is found this way."]}, "run_times": ["structure search with the learned potential PET-MAD and D3 (115 atoms): 237 s on 16 vCPUs (AMD EPYC).", "r²SCAN+rVV10 relaxation of a slab in our DFT code, 5 runs (40 to 115 atoms): 82 to 1,331 s each on 16 vCPUs (AMD EPYC, Intel Xeon).", "r²SCAN+rVV10 single point of a slab in our DFT code, 5 runs (40 to 115 atoms): 37 to 274 s each on 16 vCPUs (AMD EPYC, Intel Xeon).", "r²SCAN+rVV10 single point of the table's slab in our DFT code (75 atoms): 114 s on 16 vCPUs (AMD EPYC)."]}